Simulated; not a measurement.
{"formula": "Cu2Co3O8", "space_group": "P-1", "property": "electric field gradients and quadrupole couplings", "method": {"name": "r²SCAN+U (U = 3 eV on Cu and 2.3 eV on Co)", "program": "dft", "known_error": "In our tests on 74 crystals, none a known magnet or with a U, 83 quadrupole couplings lay typically 10% from the measured ones, but small ones can be far off, and in four salts with nearly degenerate d orbitals Fe's Mössbauer splittings were mostly 1.6 to 3 times too large."}, "notes": ["The gradients are for atoms at rest. Vzz is the tensor's principal value of largest size. A coupling is the size of eQVzz/h, for the isotope's tabulated quadrupole moment Q (Stone, IAEA, INDC(NDS)-0833, 2021). A site's number counts its element's sites in the structure's order.", "The gradients are those of the magnetic state, whose order, uneven filling of the orbitals or slight distortion can give a site a gradient or an asymmetry that the structure's symmetry forbids. Where it makes a site's atoms differ, the largest is given. An NQR line leaves out the hyperfine field of that order, which would split it.", "The remaining notes are on the crystal's structure and ground state.", "In our tests on ten oxides and oxychlorides of divalent Cu, the gap in r²SCAN with a U missed measured ones by 0.4 eV on average, and was from 1.0 too narrow to 0.4 too wide.", "r²SCAN+U can choose the wrong magnetic order, or give one to a crystal that really has none.", "Where Cu is beyond divalent, the gap and the moments can be false: r²SCAN with a U gave both to LaCuO₃, whose films are paramagnetic metals (Wang et al., arXiv:2504.07369, 2025).", "With a U, an order of the d orbitals can distort a crystal far more than it really does."], "caution": "Some of these results are doubtful; see the notes after them.", "values": {"sites": {"Cu": {"Vzz_1e21_V_per_m2": 2.8, "asymmetry": 0.39, "Vzz_axis": "towards a neighbouring O", "isotope": "63Cu", "quadrupole_coupling_size_MHz": 14.9, "highest_NQR_line_MHz": 7.63}, "Co1": {"Vzz_1e21_V_per_m2": 3.28, "asymmetry": 0.35, "isotope": "59Co", "quadrupole_coupling_size_MHz": 33.3, "highest_NQR_line_MHz": 7.04}, "Co2": {"Vzz_1e21_V_per_m2": 1.02, "asymmetry": 0.62, "isotope": "59Co", "quadrupole_coupling_size_MHz": 10.4, "highest_NQR_line_MHz": 2.14}, "O1": {"Vzz_1e21_V_per_m2": 3.43, "asymmetry": 0.29, "isotope": "17O", "quadrupole_coupling_size_MHz": 2.12, "highest_NQR_line_MHz": 0.627}, "O2": {"Vzz_1e21_V_per_m2": -6.24, "asymmetry": 0.27, "isotope": "17O", "quadrupole_coupling_size_MHz": 3.86, "highest_NQR_line_MHz": 1.14}, "O3": {"Vzz_1e21_V_per_m2": 3.58, "asymmetry": 0.86, "isotope": "17O", "quadrupole_coupling_size_MHz": 2.21, "highest_NQR_line_MHz": 0.599}, "O4": {"Vzz_1e21_V_per_m2": -5.77, "asymmetry": 0.47, "isotope": "17O", "quadrupole_coupling_size_MHz": 3.57, "highest_NQR_line_MHz": 1.03}}}, "structure": {"cell": {"a": 4.845, "b": 5.215, "c": 5.531, "alpha": 107.65, "beta": 90.24, "gamma": 116.57}, "sites": [["Cu", "2i", 0.2174, 0.4427, 0.627], ["Co", "1a", 0, 0, 0], ["Co", "2i", 0.4745, 0.9677, 0.2455], ["O", "2i", 0.0508, 0.7611, 0.1638], ["O", "2i", 0.0832, 0.7761, 0.6941], ["O", "2i", 0.4463, 0.2243, 0.0743], ["O", "2i", 0.4825, 0.2495, 0.5532]], "relaxed_in": "r²SCAN+U (U = 3 eV on Cu and 2.3 eV on Co)", "starting_structure": "a calculated one from the Alexandria database"}, "ground_state": {"method": "r²SCAN+U", "program": "dft", "energy_above_hull_meV_per_atom": 116, "magnetic_order": "antiferromagnetic"}, "notes_on_the_results": {"notes": ["By Löwdin's projections, Cu's d orbitals hold 9.11 electrons, and dxy + dx²−y² − (dxz + dyz)/2 − dz² is +0.07, with z along the axis of Vzz. These counts move charge from anions to cations, so they compare only between sites with like neighbours, and to about 0.03 electron. A positive imbalance makes Vzz more positive, but uneven p orbitals, which aren't counted, often outweigh it.", "Where the asymmetry is near 1, Vzz's sign and axis say little.", "The remaining notes are on the crystal's structure and ground state.", "The crystal's relaxation began in space group C2/m with 13 atoms in the primitive cell, and didn't keep that symmetry.", "Against the structure on which the magnetic orders were first compared, the lowest one's relaxation strains the crystal by up to 15.3% and shifts atoms by up to 0.52 Å.", "The electrons with a U may settle in several states, and this is the lowest that a search found in this cell."]}, "run_times": {"this_property": ["r²SCAN+U single point with electric field gradients (26 atoms, 168 k-points, spin-polarised): 73 s on 16 vCPUs (AMD EPYC).", "r²SCAN+U single point (26 atoms, 168 k-points, spin-polarised): 81 s on 16 vCPUs (AMD EPYC).", "Together these used 41 vCPU-minutes."]}}